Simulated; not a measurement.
{"property": "core-level binding energies and their shifts (XPS)", "surface": "dried amorphous SiO₂, with strained, exposed Si and 1.4 free OH per nm²", "species": "O (oxygen atom), adsorbed whole. It is bonded to 1 O and 1 Si of the surface. Within the slab 1 Si–O bond opened.", "series": ["Core levels after adsorption of single atoms on dried amorphous SiO₂, with strained, exposed Si and 1.4 free OH per nm², changing the element", "Core levels after adsorption of OHx on dried amorphous SiO₂, with strained, exposed Si and 1.4 free OH per nm², changing the number of H", "Core levels after adsorption of O on amorphous SiO₂, changing how the surface is ended"], "slab": "The slab was cut from a glass that the learned potential PET-MAD-S 1.6 quenched from the melt, and that r²SCAN+rVV10 relaxed to zero stress. Its lower part is held, and the cut bonds there are capped with H or OH. That potential chose which silanols to condense, and annealed the top, and r²SCAN+rVV10 then chose among several forms. Here its cell has 59 O, 29 Si and 8 H in all, on 1.45 nm², which makes 0.69 of the added species per nm². This is one patch of 1.5 nm² of one glass, whose sites differ from each other and from other patches'. It has strained small rings, and hollows about 5 Å deep. Its two silanols are a vicinal pair, with no hydrogen bond. One top Si is strongly flattened, and may be unusually reactive. The clean face is metastable, as a rearranged form of a slab of 95 atoms lies about 2.4 eV lower in r²SCAN+rVV10.", "definition": "A binding energy is the energy that takes one electron out of that atom's core shell, with the other electrons relaxed and the nuclei held, as in the main line of an X-ray photoelectron spectrum (XPS). It counts from the clean face's vacuum level, with the substrate's own lines held where they are on the clean face, as spectra are aligned in practice. A measured spectrum counts from the sample's Fermi level, and so lies several eV lower, so it's the distances between the lines here, the substrate's included, that compare with one. A shift is this line less the other, so that a positive one is a higher binding energy. Its initial-state part is the change in the depth of the shell's Kohn–Sham level without a hole, and its final-state part is the rest, which is negative where the hole is better screened. Satellites, multiplets and vibrations are left out.", "method": "Plane-wave PAW DFT in VASP 6.6.1, in r²SCAN, HSE06 and PBEsol, all on that one structure, with a cutoff of 450 eV, real-space projectors, Gaussian smearing of 0.05 eV, the Γ point, and the Coulomb kernel cut off across the vacuum. The PAW files are O, Si_GW and H. Each energy is the difference of two self-consistent total energies, with and without the hole (ΔSCF). The hole is spherical and has no spin, and the rest of the core is frozen. The runs have no spin. The electron leaves the slab. Our own classical correction turns the thin slab, with a hole in every cell, into a thick solid with one hole. It treats the hole as a charge in a layered dielectric (after Komsa and Pasquarello, Phys. Rev. Lett. 110, 095505, 2013), whose permittivity is the slab's own answer to a field in r²SCAN. With a hole the bands' fillings are held, with few or no empty bands, so VASP's warnings of too few bands and of their order are expected. The energy is minimised until a step gains under 3 meV, or for at most 16 steps (twice, if those still gain over 30), in PBEsol from the ground state's orbitals, and then in each other functional from the last one's. That aims at the state which grows out of the ground state, though where the hole pulls an empty level down, electrons can drift into it. Charges are Bader's, from critic2, and count the hole's own. They're only a rough guide to a shift, since a hole makes its atom's basin swell, and the border between two atoms of one element moves easily. So a species' gain of Bader electrons overstates what the hole draws from the slab, most of all where its atom is bonded to the surface. A bond here is a distance within about 0.4 Å of the sum of two covalent radii.", "scale": "The calculation gives only differences, so each functional is made to match one measured line of each element, which no shift depends on: O 1s at 539.9 eV in H2O gas (as given by Ozaki et al., 2016); Si 2p3/2 at 107.1 eV in SiH4 gas (our estimate from the 107.3 eV that Ozaki et al., 2016 give for Si 2p, which we take for the doublet's centre).", "known_errors": "Our lab check was on OH, water and small molecules on oxides, half of them on TiO₂. r²SCAN missed 14 measured shifts between two lines of one element in one sample by 0.30 eV on average, or 11% of their mean size (HSE06 by 0.31 eV and PBEsol by 0.29 eV), and by 1.1 at most, and had the right sign in 14 of the 14 of 0.2 eV or more. It missed 4 distances between lines of unlike elements by 0.34 eV on average, or 0.16% (HSE06 by 0.26 eV and PBEsol by 0.53 eV), and by 0.5 at most. That met our own marks. It had no case like this one, with such a species on this sort of substrate, so these values' errors may be larger. On the molecules by which we chose the PAW files, r²SCAN's shifts differed on average from those of all-electron PySCF, whose whole core relaxes, by 0.03 eV for O (2%; 8 molecules; 0.05 eV in the final-state part alone) and 0.18 eV for Si (7%; 6 molecules; 0.11 eV in the final-state part alone). In tests on a few insulators and semiconductors, a line moved by 0.03 eV on average and 0.16 at most with the holes twice as far apart, at the same coverage (21 holes, in PBEsol); by 0.03 eV on average and 0.10 at most with a thicker slab (9 holes, in PBEsol); by 0.01 eV on average and 0.08 at most with a finer k-mesh (15 holes, in PBEsol); by 0.03 eV on average and 0.13 at most with a cutoff of 600 eV and exact projectors (9 holes, in r²SCAN). Between our thin slabs of one compound, the distance of the substrate's own lines from each other varies by up to about 0.4 eV (0.7 in SrTiO₃). No shift of a surface species from a free molecule was checked against measurements, and such a one also has the error of the face's vacuum level. The lines are for this coverage, and include the field of the species in the other cells. In three PBEsol tests outside metals, a quarter of the coverage moved a line by 0.14 to 0.37 eV, or 14 to 27% of the species' change to the vacuum level. A line also depends on its structure: bonds 0.02 Å shorter moved one molecule's Hf 4f by 0.22 eV.", "substrate": {"about": "Its own lines are of a hole on one atom near the clean slab's middle, which is only 5 Å under its outermost atoms, moved by their initial-state shifts to the mean of that element's atoms there.", "binding_energy_eV": {"Si 2p3/2": {"r²SCAN": 108.81, "HSE06": 108.85, "PBEsol": 108.57}, "O 1s": {"r²SCAN": 538.17, "HSE06": 538.16, "PBEsol": 538.18}}, "standard_deviation_of_those_atoms'_levels_in_r²SCAN_eV": {"Si": 0.18, "O": 0.16}, "electronic_permittivity_in_the_slab's_middle_in_r²SCAN": 2.3, "change_of_the_vacuum_level_from_the_clean_face's_in_r²SCAN_eV": -0.13}, "lines": [{"line": "O 1s", "atom": "O1", "which_is": "O, bonded to O and Si of the surface", "atoms_like_it_with_itself": 1, "bond_lengths_ang": {"surface O": [1.49], "surface Si": [1.67]}, "height_over_the_clean_face's_outermost_heavy_atom_ang": -0.1, "doubt": "Its energy was slow to settle, probably as electrons drifted into a level that the hole pulls down. So every functional's value may include some or all of that transfer, and a measured line may be split, or lie higher. ", "binding_energy_eV": {"r²SCAN": 539.41, "HSE06": 539.58, "PBEsol": 539.44}, "shifts": [{"from": "the substrate's own line", "eV": {"r²SCAN": 1.24, "HSE06": 1.42, "PBEsol": 1.26}, "initial-state_part_in_r²SCAN_eV": 1.56, "final-state_part_in_r²SCAN_eV": -0.32}, {"from": "free H2O's O bonded to 2 H", "eV": {"r²SCAN": -0.49, "HSE06": -0.32, "PBEsol": -0.46}, "initial-state_part_in_r²SCAN_eV": 2.33, "final-state_part_in_r²SCAN_eV": -2.82}], "in_r²SCAN": {"bader_charge_without_and_with_the_hole_e": [-0.79, -0.43], "species'_gain_of_bader_electrons_with_the_hole": 0.64, "correction_for_the_hole's_images_already_included_eV": 2.25}}, {"line": "Si 2p3/2", "atom": "Si2", "which_is": "surface Si bonded to 3 O, and to O of the species", "atoms_like_it_with_itself": 1, "bond_lengths_ang": {"O": [1.63, 1.64, 1.64], "species O": [1.67]}, "height_over_the_clean_face's_outermost_heavy_atom_ang": -1.0, "binding_energy_eV": {"r²SCAN": 109.01, "HSE06": 109.09, "PBEsol": 108.77}, "shifts": [{"from": "the substrate's own line", "eV": {"r²SCAN": 0.2, "HSE06": 0.24, "PBEsol": 0.2}, "initial-state_part_in_r²SCAN_eV": 0.12, "final-state_part_in_r²SCAN_eV": 0.08}], "in_r²SCAN": {"bader_charge_without_and_with_the_hole_e": [3.2, 3.4], "correction_for_the_hole's_images_already_included_eV": 2.18}}, {"line": "O 1s", "atom": "O3", "which_is": "surface O bonded to Si, and to O of the species", "atoms_like_it_with_itself": 1, "bond_lengths_ang": {"Si": [1.68], "species O": [1.49]}, "height_over_the_clean_face's_outermost_heavy_atom_ang": -0.5, "doubt": "Its energy was slow to settle, probably as electrons drifted into a level that the hole pulls down. So every functional's value may include some or all of that transfer, and a measured line may be split, or lie higher. ", "binding_energy_eV": {"r²SCAN": 539.46, "HSE06": 539.59, "PBEsol": 539.53}, "shifts": [{"from": "the substrate's own line", "eV": {"r²SCAN": 1.3, "HSE06": 1.43, "PBEsol": 1.35}, "initial-state_part_in_r²SCAN_eV": 1.59, "final-state_part_in_r²SCAN_eV": -0.29}], "in_r²SCAN": {"bader_charge_without_and_with_the_hole_e": [-0.84, -0.46], "correction_for_the_hole's_images_already_included_eV": 2.24}}], "agreement_of_the_functionals": {"shifts_whose_sign_they_agree_on": 4, "shifts_whose_sign_they_disagree_on": 0, "their_mean_span": "0.13 eV, or 16% of the shifts' mean size"}, "clean_face's_top_atoms'_binding_energies_in_r²SCAN_eV": ["O bonded to H and Si, 0.3 Å deep: 538.64", "Si bonded to 4 O, 1.1 Å deep: 109.34", "O bonded to 2 Si, 1.6 Å deep: 537.91"], "structure": {"about": "In Å, with z along the outward normal. The atoms with lines are numbered, and the rest of the species and the slab's nearest atoms follow.", "cell_ang": [[12.048, 0.0, 0.0], [-0.184, 12.041, 0.0], [0.0, 0.0, 21.0]], "atoms": ["O1 0.00 0.00 0.00", "Si2 0.12 -1.36 -0.95", "O3 1.27 0.67 -0.42", "O -0.05 -0.77 -2.46", "O -1.12 -2.44 -0.86", "O 1.48 -2.18 -0.56", "Si 1.07 2.21 -1.07", "O 2.51 2.88 -0.76", "O -0.16 2.98 -0.38", "O 0.81 2.21 -2.68", "H 4.02 0.77 0.25", "Si 2.04 -3.37 -1.59", "Si -1.00 -3.93 -1.53", "H -0.33 2.84 0.55", "Si 0.41 -1.23 -3.93", "O 0.62 -4.28 -1.46", "O 0.74 -2.82 -3.82", "O 2.93 -2.26 -2.44", "O 4.60 1.53 0.16", "Si 4.12 2.72 -0.82"]}, "run_times": ["the ground state of a slab in VASP, in PBEsol and then r²SCAN and then HSE06, with its answer to a field (96 atoms): 1,251 s on 16 vCPUs (AMD EPYC).", "a core hole of a slab in VASP, in PBEsol and then r²SCAN and then HSE06, 3 runs (96 atoms): 392 to 900 s each on 16 vCPUs (AMD EPYC, Intel Xeon)."]}